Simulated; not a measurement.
{"reaction": "[Zr(OH)₄(H₂O)₂] + H₄SiO₄ ⇌ [Zr(H₃SiO₄)(OH)₃(H₂O)₂] + H₂O", "what": "Exchange of hydroxide, oxide or water for H₄SiO₄, to give Zr(IV) with 1 × silicate, at a net charge of 0", "ligand": {"name": "silicate", "as_a_neutral_molecule": "H₄SiO₄", "SMILES_without_its_movable_protons,_and_with_its_donors_numbered": "[O-:1][Si]([O-:2])([O-:3])[O-:4]"}, "about": "An equilibrium in water at 25 °C and infinite dilution, of the sort that decides what wet etches, cleans and polishes dissolve and keep in solution. A complex here has one central atom, and is given in its lowest form found, with whatever number of bound waters that has. Ions and ligands are crossed to fill series, so many of these species would really precipitate, polymerise or react further, or form too slowly to be seen, and none of that is considered.", "series": ["Exchange of hydroxide, oxide or water for H₄SiO₄, to give M(IV) with 1 × silicate, at a net charge of 0", "Exchange of hydroxide, oxide or water for L, with a charge of 0, to give Zr(IV) with 1 × L, at a net charge of 0", "Exchange of hydroxide, oxide or water for H₄SiO₄, to give Zr(IV) with n × silicate, at a net charge of 0", "Exchange of hydroxide, oxide or water for H₄SiO₄, to give Zr(IV) with 1 × silicate, at a net charge of q"], "method": {"solvent": "There are two models of the water, both inside a continuum. The fuller one gives each solute 12 explicit outer waters, beyond any that are bound to its centre. The other has no outer waters. The continuum has no hydrogen bonds, and hydrates small or highly charged ions too weakly, so without outer waters a reaction that neutralises charge is often too favourable by many powers of ten.", "structures": "The learned potential OrbMol-v2, with a cheap continuum and corrections from DFT, searched the number of bound waters, the donors, the protons' places, the shape and the conformation. The lowest forms were then relaxed in B3LYP-D4 by PySCF, in C-PCM water with SMD's radii, with def2-SVP on H to F, def2-TZVP on heavier atoms (less the main groups' f functions), and diffuse functions on N, chalcogens and halogens. They were ranked by their free energy in ωB97M-V, the main method, less 8 kJ/mol for each bound water, which is our estimate of its gain from outer waters. The lowest was given outer waters, as were any close second and any likely form with one or two more bound waters, which may last only among outer ones. The lowest of those was then taken, by that method and the potential's vibrations, or by DFT's own where those were in doubt. It's used in every method. The model with no outer waters uses the form from which that cluster was begun, which needn't be its own lowest. Except under its clusters, a species is described below as it is with no outer waters.", "outer_waters": "The learned potential searched about 250 arrangements of the outer waters on that form, and B3LYP-D4 relaxed the whole of the likeliest cluster in which the solute keeps its protons and ligands. Its vibrations are from one-sided differences of DFT's forces, less the potential's estimate of their anharmonic error. A solute X has the chemical potential of X(H₂O)₁₂, less that of (H₂O)₁₂ at a twelfth of the liquid's concentration. One minimum so stands for the liquid's many arrangements. Bound waters may come off as it relaxes, which leaves more than 12 outer ones, and those further ones are subtracted at water's own chemical potential. The solute's conformation isn't searched again among the waters, so it may keep an inner hydrogen bond that they would really open. A free ligand, or an ion with only water's ligands, usually has the mean of two or three independent searches. Any CCSD(T) value with outer waters is ωB97M-V's, plus what CCSD(T) changes in the reaction without them, in which each proton is for this counted as H₃O⁺ less H₂O. There is none if a species has another form among the waters.", "free_energies": "All methods share the terms for nuclear motion: a rigid rotor with B3LYP-D4's unscaled harmonic vibrations, from differences of its forces, with Grimme's free-rotor entropy for modes under about 100 cm⁻¹. Small imaginary wavenumbers, which waters' nearly free turns often give, count as real. The terms include the spin's multiplicity and the symmetry number, which for a complex and its clusters is that of its donors on the nearest ideal polyhedron, halved if it's chiral and its ligand isn't. A linear complex has the whole molecule's, if that is larger. Other forms, conformers and orbital degeneracy aren't counted. Solutes are at 1 mol/L, and water is the pure liquid.", "stand_ins": "So it searched again, with a closed-shell element standing in for the centre, for the outer waters of [Zr(OH)₄(H₂O)₂], and for the outer waters of [Zr(H₃SiO₄)(OH)₃(H₂O)₂]. DFT relaxed both results with the real element, and the second was taken if it was clearly lower or a new form.", "energies": "Final energies are single points by PySCF, in the def2-TZVPD basis with density fitting, in SMD's continuum of water at 25 °C, with SMD18's radii for Br and I and at least 2 Å for each metal. Elements past Kr have def2's scalar-relativistic core potentials, and there is no other relativity, no spin–orbit coupling and no counterpoise correction. The second continuum is C-PCM, with 1.2 times the van der Waals radii (1.32 Å for H, and at least 2.4 Å for metals) and no surface tensions. The values in a vacuum are on the same structures. There most ions with two or more negative charges don't bind their last electrons, which only the basis holds in. CCSD(T) is a composite estimate of its basis limit in a vacuum, with ωB97M-V's solvation energy added: Hartree–Fock in quadruple zeta, MP2's correlation extrapolated from triple and quadruple zeta (both by PySCF), and Psi4's DLPNO-CCSD(T) less its local MP2 in triple zeta, with its normal cut-offs, but for a tight one on pairs and looser ones on triples. The bases are jun-cc-pV(n+d)Z for H, B to F and Al to Cl, cc-pwCVnZ for the d block, and aug-cc-pwCVnZ less its highest diffuse shell for the heavier p block, with core potentials from Cu on. The d block's outer cores and the heavier p block's d shells are correlated, and other cores are frozen. On 14 small reactions of ours, the local approximation was 0.014 eV (0.6% of their mean size) from canonical CCSD(T) on average, and at most 0.04 eV (3%), and bound every complex a little too weakly. ωB97M-V was repeated in def2-QZVPPD, as a check of the basis. Psi4 repeated ωB97M-V as a second code, with PCMSolver's IEF-PCM on the same spheres, in the median of five tilings. It began from PySCF's orbitals in a small basis, and took from PySCF SMD's surface tensions and any core potentials' integrals. ", "water": "With outer waters, a water molecule's chemical potential is the step from (H₂O)₁₂ to (H₂O)₁₃, by the means of about 16 searches of each. Without them, it's that of one molecule in the continuum, at 55.34 mol/L.", "properties": "Charges, spins and Wiberg's bond orders are of ωB97M-V's orbitals in SMD, in intrinsic atomic orbitals that are built on the free atoms' Hartree–Fock orbitals. The frontier levels are that calculation's too, where the lowest empty one is often a diffuse state, and the dipole is about the centre of mass.", "tests": "Of 464 species that were searched again with twice the starts, 13 came out over 14 kJ/mol lower with outer waters, which is 2.5 powers of ten in a constant, and 13 as much higher. The largest fall was 25 kJ/mol. Of 925 searches of outer waters on ions that had several, 1 ended over 25 kJ/mol above their middle one, or the lower of two. Such a stray is left out, but wouldn't be noticed in a complex with a ligand, which nearly always has only one. In 189 reactions with no outer waters, ωB97M-V/def2-QZVPPD was 2.9 kJ/mol from the main method on average (4.2% of their free energies' mean size). In 189 reactions with no outer waters, ωB97M-V by Psi4 was 0.9 kJ/mol from the main method on average (1.3% of their free energies' mean size).", "runs": "The runs below include those on rival forms, whose warnings needn't apply to the forms that are used."}, "results": [{"model": "with 12 outer waters", "equation": "[Zr(OH)₄(H₂O)₂] + H₄SiO₄ ⇌ [Zr(H₃SiO₄)(OH)₃(H₂O)₂] + H₂O", "known_error": "We found too few measured constants of this sort to check it. As a rough guide, this is the check of our binding constants. Against 553 binding constants that were measured, or follow from measured constants, ωB97M-V's values with 12 outer waters were 2.5 powers of ten off on average (50% of their mean size), with a mean error of +1.8.", "scatter": "Independent searches of one solute's outer waters scatter by about 6 kJ/mol, which here is a standard deviation of about 1.3 in the value.", "log₁₀ K of exchange": {"ωB97M-V": 4.9, "PBE0-D3(BJ)": 5.0, "r²SCAN-D4": 3.8, "CCSD(T)": 5.2}, "agreement": "The 4 methods agree in sign, and span 1.4, or 29% of ωB97M-V's value. They share the structures and the model of the water, whose errors aren't in that spread."}, {"model": "with no outer waters", "equation": "[Zr(OH)₄(H₂O)₂] + H₄SiO₄ ⇌ [Zr(H₃SiO₄)(OH)₃(H₂O)₂] + H₂O", "known_error": "We found too few measured constants of this sort to check it. As a rough guide, this is the check of our binding constants. Against 553 binding constants that were measured, or follow from measured constants, ωB97M-V's values with no outer waters were 9.3 powers of ten off on average (185% of their mean size), with a mean error of +9.3.", "log₁₀ K of exchange": {"ωB97M-V": 4.4, "PBE0-D3(BJ)": 4.7, "r²SCAN-D4": 4.4, "LC-ωPBE-D3(BJ)": 4.9, "CCSD(T)": 4.7}, "agreement": "The 5 methods agree in sign, and span 0.5, or 11% of ωB97M-V's value. They share the structures and the model of the water, whose errors aren't in that spread.", "in_another_continuum": {"ωB97M-V in C-PCM": 4.5}, "repeats": {"ωB97M-V": 4.35, "ωB97M-V/def2-QZVPPD": 4.33, "ωB97M-V by Psi4": 4.28}}], "free_energy's_parts_kJ_per_mol": {"ωB97M-V energy in a vacuum": -33.1, "ωB97M-V SMD solvation": -18.4, "B3LYP-D4 nuclear motion, with spin and symmetry": 26.7, "total with no outer waters": -24.8, "ωB97M-V change to the model with outer waters": -2.9, "total with 12 outer waters": -27.8}, "species": [{"species": "[Zr(OH)₄(H₂O)₂]", "spin": "singlet", "coordination_number": 6, "shape": "distorted octahedral", "opposite_each_other": ["H₂O and OH", "H₂O and OH", "OH and OH"], "bonds_to_the_centre": [{"donor": "OH", "B3LYP-D4_lengths_Å": [2.015, 2.015, 2.033, 2.061], "ωB97M-V_bond_orders": [0.83, 0.83, 0.79, 0.7]}, {"donor": "H₂O", "B3LYP-D4_lengths_Å": [2.362, 2.386], "ωB97M-V_bond_orders": [0.27, 0.25]}], "ωB97M-V_charges_e": {"Zr": 1.71, "H₂O, on average": 0.15, "OH, on average": -0.51}, "most_positive_proton": {"on": "O", "ωB97M-V_charge_e": 0.434, "B3LYP-D4_bond_length_Å": 0.97}, "ωB97M-V_levels_eV": {"highest filled": -10.62, "lowest empty": 0.563}, "ωB97M-V_dipole_D": 12.21, "ωB97M-V_SMD_solvation_energy_kJ_per_mol": -176.8, "CCSD_T1_diagnostic": 0.0161, "B3LYP-D4_zero_point_energy_kJ_per_mol": 250.1, "symmetry_number": 2, "searched": {"relaxations by the learned potential": 264, "constitutions ranked by DFT": 14, "forms that DFT began to relax": 6}, "other_forms": [{"form": "[Zr(OH)₄(H₂O)]", "spin": "singlet", "shape": "trigonal bipyramidal", "donors": {"OH": 4, "H₂O": 1}, "free_energy_above_it_with_no_outer_waters_kJ_per_mol": {"ωB97M-V": 7.4, "PBE0-D3(BJ)": 0.7, "r²SCAN-D4": 7.3, "LC-ωPBE-D3(BJ)": 3.1}}, {"form": "[Zr(OH)₄(H₂O)₃]", "spin": "singlet", "shape": "capped octahedral", "donors": {"H₂O": 3, "OH": 4}, "free_energy_above_it_with_no_outer_waters_kJ_per_mol": {"ωB97M-V": 27.1, "PBE0-D3(BJ)": 32.0, "r²SCAN-D4": 24.3, "LC-ωPBE-D3(BJ)": 34.2}}], "its_clusters_with_outer_waters": [{"hydrogen_bonds_given_to_the_outer_waters": 7, "hydrogen_bonds_taken_from_them": 5, "ωB97M-V_charge_on_them_e": 0.01, "B3LYP-D4_bonds_to_the_centre_Å": {"OH": [2.018, 2.043, 2.054, 2.1], "H₂O": [2.294, 2.315]}, "ωB97M-V_chemical_potential_less_that_with_no_outer_waters_kJ_per_mol": -18.4}, {"hydrogen_bonds_given_to_the_outer_waters": 7, "hydrogen_bonds_taken_from_them": 4, "ωB97M-V_charge_on_them_e": 0.1, "B3LYP-D4_bonds_to_the_centre_Å": {"OH": [2.018, 2.028, 2.04, 2.074], "H₂O": [2.307, 2.366]}, "ωB97M-V_chemical_potential_less_that_with_no_outer_waters_kJ_per_mol": -4.7}, {"hydrogen_bonds_given_to_the_outer_waters": 8, "hydrogen_bonds_taken_from_them": 7, "ωB97M-V_charge_on_them_e": -0.05, "B3LYP-D4_bonds_to_the_centre_Å": {"OH": [2.003, 2.031, 2.077, 2.115], "H₂O": [2.304, 2.339]}, "ωB97M-V_chemical_potential_less_that_with_no_outer_waters_kJ_per_mol": -9.5}]}, {"species": "H₄SiO₄", "spin": "singlet", "the_ligands'_movable_protons_are_on": {"O": 4}, "most_positive_proton": {"on": "O", "ωB97M-V_charge_e": 0.428, "B3LYP-D4_bond_length_Å": 0.969}, "ωB97M-V_most_negative_donor's_charge_e": -0.92, "ωB97M-V_levels_eV": {"highest filled": -11.719, "lowest empty": 0.585}, "ωB97M-V_dipole_D": 0.04, "ωB97M-V_SMD_solvation_energy_kJ_per_mol": -61.8, "CCSD_T1_diagnostic": 0.011, "B3LYP-D4_zero_point_energy_kJ_per_mol": 146.7, "symmetry_number": 2, "searched": {"relaxations by the learned potential": 176, "constitutions ranked by DFT": 1, "forms that DFT began to relax": 5}, "its_clusters_with_outer_waters": [{"hydrogen_bonds_given_to_the_outer_waters": 4, "hydrogen_bonds_taken_from_them": 5, "ωB97M-V_charge_on_them_e": 0.13, "ωB97M-V_chemical_potential_less_that_with_no_outer_waters_kJ_per_mol": 3.9}, {"hydrogen_bonds_given_to_the_outer_waters": 4, "hydrogen_bonds_taken_from_them": 5, "ωB97M-V_charge_on_them_e": 0.13, "ωB97M-V_chemical_potential_less_that_with_no_outer_waters_kJ_per_mol": 3.7}, {"hydrogen_bonds_given_to_the_outer_waters": 4, "hydrogen_bonds_taken_from_them": 5, "ωB97M-V_charge_on_them_e": 0.12, "ωB97M-V_chemical_potential_less_that_with_no_outer_waters_kJ_per_mol": 6.5}]}, {"species": "[Zr(H₃SiO₄)(OH)₃(H₂O)₂]", "spin": "singlet", "coordination_number": 6, "shape": "distorted octahedral", "opposite_each_other": ["H₂O and OH", "H₂O and OH", "O of H₃SiO₄ and OH"], "bonds_to_the_centre": [{"donor": "O of H₃SiO₄", "B3LYP-D4_lengths_Å": [2.064], "ωB97M-V_bond_orders": [0.65]}, {"donor": "OH", "B3LYP-D4_lengths_Å": [2.005, 2.005, 2.043], "ωB97M-V_bond_orders": [0.85, 0.86, 0.74]}, {"donor": "H₂O", "B3LYP-D4_lengths_Å": [2.35, 2.381], "ωB97M-V_bond_orders": [0.28, 0.26]}], "ωB97M-V_charges_e": {"Zr": 1.72, "H₃SiO₄": -0.66, "OH, on average": -0.46, "H₂O, on average": 0.16}, "the_ligands'_movable_protons_are_on": {"O": 3}, "most_positive_proton": {"on": "O", "ωB97M-V_charge_e": 0.437, "B3LYP-D4_bond_length_Å": 0.971}, "ωB97M-V_levels_eV": {"highest filled": -10.756, "lowest empty": 0.468}, "ωB97M-V_dipole_D": 15.6, "ωB97M-V_SMD_solvation_energy_kJ_per_mol": -226.2, "CCSD_T1_diagnostic": 0.015, "B3LYP-D4_zero_point_energy_kJ_per_mol": 345.2, "symmetry_number": 1, "searched": {"relaxations by the learned potential": 660, "constitutions ranked by DFT": 73, "forms that DFT began to relax": 14}, "other_forms": [{"form": "[Zr(H₃SiO₄)(OH)₃(H₂O)]", "spin": "singlet", "shape": "trigonal bipyramidal", "donors": {"O of H₃SiO₄": 1, "H₂O": 1, "OH": 3}, "the_ligands'_movable_protons_are_on": {"O": 3}, "free_energy_above_it_with_no_outer_waters_kJ_per_mol": {"ωB97M-V": 11.6, "PBE0-D3(BJ)": 5.1, "r²SCAN-D4": 11.8, "LC-ωPBE-D3(BJ)": 8.1}}, {"form": "[Zr(H₃SiO₄)(OH)₃(H₂O)₃]", "spin": "singlet", "shape": "capped trigonal prismatic", "donors": {"O of H₃SiO₄": 1, "H₂O": 3, "OH": 3}, "the_ligands'_movable_protons_are_on": {"O": 3}, "free_energy_above_it_with_no_outer_waters_kJ_per_mol": {"ωB97M-V": 44.0, "PBE0-D3(BJ)": 45.9, "r²SCAN-D4": 38.2, "LC-ωPBE-D3(BJ)": 49.5}}], "B3LYP-D4_harmonic_wavenumbers_cm⁻¹": "24i 28 31 68 92 102 123 128 132 142 156 171 175 184 190 204 211 227 250 256 276 292 299 305 328 332 335 386 395 404 474 496 501 518 528 561 587 692 791 808 824 902 922 971 1159 1568 1582 3271 3750 3756 3809 3817 3826 3827 3829 3834 3854", "B3LYP-D4_atoms_Å": "Zr 0.000 0.000 0.000; O -0.945 1.832 -0.110; Si -1.051 3.208 0.717; O -2.601 3.522 1.194; O -0.041 3.148 2.010; O -0.603 4.543 -0.135; O 1.330 0.185 -1.488; O -1.643 -0.592 -1.572; O 0.206 -1.967 0.333; O 1.067 0.728 1.583; O -1.853 -0.341 1.456; H -3.099 2.791 1.590; H 0.475 2.298 2.032; H -1.181 4.840 -0.853; H 1.555 1.002 -1.955; H -2.075 -1.456 -1.470; H -2.359 0.049 -1.716; H -0.266 -2.668 0.800; H 1.526 0.171 2.228; H -2.650 0.198 1.323; H -2.166 -1.250 1.590", "its_clusters_with_outer_waters": [{"hydrogen_bonds_given_to_the_outer_waters": 7, "hydrogen_bonds_taken_from_them": 6, "ωB97M-V_charge_on_them_e": 0.17, "B3LYP-D4_bonds_to_the_centre_Å": {"O of H₃SiO₄": [2.052], "OH": [2.04, 2.044, 2.046], "H₂O": [2.282, 2.344]}, "ωB97M-V_chemical_potential_less_that_with_no_outer_waters_kJ_per_mol": -18.1}], "the_first_cluster's_B3LYP-D4_atoms_Å": "Zr 0.000 0.000 0.000; O -0.841 1.870 0.087; Si -0.538 3.332 0.680; O -1.864 3.914 1.476; O 0.754 3.257 1.695; O -0.138 4.418 -0.488; O 0.825 0.346 -1.833; O -2.000 -0.710 -0.838; O 0.436 -1.983 0.240; O 1.527 0.727 1.151; O -1.254 -0.251 1.964; H -2.461 3.188 1.788; H 1.195 2.367 1.648; H -0.876 4.709 -1.098; H 1.223 1.240 -1.963; H -2.105 -1.335 -1.608; H -2.782 -0.096 -0.806; H 0.137 -2.608 0.914; H 2.143 0.170 1.646; H -1.953 0.442 2.058; H -1.747 -1.106 1.950; O -3.268 1.640 1.993; H -4.008 1.551 2.612; H -3.637 1.457 1.094; O -3.455 5.869 0.356; H -4.379 5.596 0.463; H -2.927 5.174 0.819; O 1.324 -1.385 -3.800; H 1.218 -0.695 -3.085; H 2.232 -1.300 -4.127; O 1.702 2.995 -2.133; H 1.069 3.548 -1.623; H 1.579 3.266 -3.055; O -2.128 -2.517 -2.793; H -2.817 -3.192 -2.701; H -1.264 -2.960 -2.555; O -2.214 5.142 -2.013; H -2.605 4.272 -2.265; H -2.775 5.463 -1.269; O -2.658 -2.516 1.303; H -3.604 -2.484 1.515; H -2.574 -2.044 0.449; O -1.156 1.278 -3.626; H -0.529 0.959 -2.939; H -1.292 0.486 -4.197; O 0.319 -3.370 -2.127; H 0.793 -2.781 -2.756; H 0.398 -2.903 -1.256; O -1.184 -1.131 -5.026; H -1.657 -1.669 -4.354; H -0.242 -1.241 -4.770; O -3.225 2.633 -2.625; H -3.897 2.693 -3.321; H -2.477 2.100 -3.022; O -4.004 1.049 -0.582; H -4.900 0.726 -0.759; H -3.795 1.687 -1.317"}], "run_times": ["a search by a learned potential (OrbMol-v2, with a cheap continuum), with single points by B3LYP-D4 in C-PCM water in PySCF, 3 runs (3 to 21 atoms): 18 to 189 s each on 8 vCPUs (AMD EPYC).", "relaxation of the likeliest forms by B3LYP-D4 in C-PCM water, in PySCF, 3 runs (18 to 24 atoms): 240 to 407 s each on 8 vCPUs (AMD EPYC, Intel Xeon).", "a search by a learned potential (OrbMol-v2, with a cheap continuum), with single points and forces by B3LYP-D4 in C-PCM water in PySCF (21 atoms): 198 s on 8 vCPUs (Intel Xeon).", "relaxation of the likeliest forms by B3LYP-D4 in C-PCM water, in PySCF, 2 runs (3 to 9 atoms): 17 to 154 s each on 4 vCPUs (AMD EPYC).", "vibrations by B3LYP-D4 in C-PCM water, in PySCF, 3 runs (3 to 12 atoms): 5 to 289 s each on 4 vCPUs (AMD EPYC).", "def2-TZVPD single points in PySCF, in four functionals in SMD water, and in ωB97M-V also in C-PCM and a vacuum, 17 runs (3 to 24 atoms): 11 to 1,233 s each on 4 vCPUs (AMD EPYC, Intel Xeon).", "vibrations by B3LYP-D4 in C-PCM water, in PySCF, 5 runs (15 to 24 atoms): 212 to 923 s each on 16 vCPUs (AMD EPYC, Intel Xeon).", "a search for forms with more bound waters by a learned potential (OrbMol-v2, with a cheap continuum), with single points by B3LYP-D4 in C-PCM water in PySCF, 2 runs (21 to 27 atoms): 81 to 128 s each on 8 vCPUs (Intel Xeon).", "a search of outer waters by a learned potential (OrbMol-v2, with a cheap continuum), 7 runs (45 to 57 atoms): 722 to 985 s each on 32 vCPUs (AMD EPYC).", "relaxation with outer waters by B3LYP-D4 in C-PCM water, in PySCF, 11 runs (45 to 57 atoms): 342 to 1,267 s each on 16 vCPUs (AMD EPYC, Intel Xeon).", "a search of outer waters by a learned potential (OrbMol-v2, with a cheap continuum), with a closed-shell stand-in for the centre, 4 runs (51 to 57 atoms): 748 to 1,561 s each on 32 vCPUs (AMD EPYC, Intel Xeon).", "vibrations with outer waters by B3LYP-D4 in C-PCM water, in PySCF, 12 runs (45 to 57 atoms): 1,294 to 2,396 s each on 32 vCPUs (AMD EPYC, Intel Xeon).", "def2-TZVPD single points in PySCF, in three functionals in SMD water, 6 runs (45 to 51 atoms): 561 to 1,027 s each on 16 vCPUs (AMD EPYC, Intel Xeon).", "a search by a learned potential (OrbMol-v2, with a cheap continuum), with single points by B3LYP-D4 in C-PCM water in PySCF (27 atoms): 251 s on 16 vCPUs (Intel Xeon).", "relaxation of the likeliest forms by B3LYP-D4 in C-PCM water, in PySCF (27 atoms): 1,019 s on 16 vCPUs (Intel Xeon).", "a search by a learned potential (OrbMol-v2, with a cheap continuum), with single points and forces by B3LYP-D4 in C-PCM water in PySCF, 2 runs (27 atoms): 541 to 661 s each on 16 vCPUs (AMD EPYC).", "def2-TZVPD single points in PySCF, in three functionals in SMD water (57 atoms): 977 s on 32 vCPUs (AMD EPYC).", "ωB97M-V/def2-QZVPPD single point in SMD water, in PySCF, 3 runs (3 to 15 atoms): 8 to 195 s each on 4 vCPUs (AMD EPYC, Intel Xeon).", "ωB97M-V/def2-QZVPPD single point in SMD water, in PySCF (21 atoms): 154 s on 16 vCPUs (AMD EPYC)."]}